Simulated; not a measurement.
{"formula": "C16H22CdN4O8", "space_group": "P-1", "property": "Seebeck coefficient against doping and temperature", "of": {"carriers": "holes"}, "method": {"name": "Boltzmann equation at a constant relaxation time, on r²SCAN's bands with spin–orbit coupling and without rVV10", "program": "The DFT code and BoltzTraP2 26.3.1", "known_error": "In our only tests with gaps over 1 eV in r²SCAN, on three oxides and TiCoSb, whose gaps reach 2.2 eV, it fell short of all 14 measured coefficients, typically by a third."}, "notes": ["BoltzTraP2 interpolated the bands from 272 k-points that symmetry leaves distinct, and misses further points near the edges by about 1 meV.", "Each mass is that of one parabolic band with as many holes and the same conductivity or Seebeck coefficient.", "While one sign of carrier conducts, the coefficient depends on how the relaxation time changes with energy, and not on its length. The second set of values has scattering in proportion to the density of states, which in doped crystals missed measurements by more, nearly always falling short, and sometimes had the wrong sign.", "The highest power factor is sought among the dopings of 10¹⁷ to 10²¹ per cm³ that give the coefficient the carriers' own sign, and leave the Fermi level within 0.5 eV of the gap.", "Doping only moves the Fermi level in the static crystal's bands, which is crude at 10²¹ per cm³. Phonon drag and polarons are left out, and whether the crystal can be so doped or so heated isn't calculated.", "The remaining notes are on the crystal's structure and ground state.", "The gap in r²SCAN+rVV10 is typically 20 to 30% too narrow, by our tests."], "caution": "Some of these results are doubtful; see the notes after them.", "values": {"net_doping_per_cm3": [1e+18, 1e+19, 1e+20, 1e+21], "seebeck_coefficient_microvolt_per_K": {"300 K": [642, 444, 246, 54], "600 K": [692, 493, 294, 94], "900 K": [729, 530, 332, 137]}, "seebeck_coefficient_with_scattering_by_density_of_states_microvolt_per_K": {"300 K": [618, 420, 224, 28], "600 K": [667, 469, 270, 63], "900 K": [699, 501, 302, 100]}, "seebeck_coefficient_by_axis_microvolt_per_K": {"best conducting": {"300 K": [640, 442, 244, 50], "600 K": [690, 492, 293, 96], "900 K": [734, 536, 338, 147]}, "second": {"300 K": [645, 446, 248, 57], "600 K": [691, 493, 294, 88], "900 K": [719, 520, 322, 120]}, "third": {"300 K": [624, 427, 242, 160], "600 K": [763, 565, 370, 181], "900 K": [798, 600, 402, 201]}}, "conductivity_over_relaxation_time_1e18_per_ohm_m_s": {"300 K": [0.0092, 0.091, 0.9, 7.1], "600 K": [0.0068, 0.068, 0.66, 5.0], "900 K": [0.0049, 0.049, 0.48, 3.8]}, "conductivity_over_relaxation_time_by_axis_1e18_per_ohm_m_s": {"best conducting": {"300 K": [0.015, 0.15, 1.5, 12], "600 K": [0.011, 0.11, 1.1, 8.2], "900 K": [0.0082, 0.082, 0.8, 6.4]}, "second": {"300 K": [0.012, 0.12, 1.2, 9.4], "600 K": [0.0089, 0.089, 0.87, 6.6], "900 K": [0.0063, 0.062, 0.61, 4.7]}, "third": {"300 K": [0.00028, 0.0028, 0.026, 0.26], "600 K": [0.00028, 0.0028, 0.028, 0.31], "900 K": [0.00028, 0.0028, 0.028, 0.29]}}, "fermi_level_below_the_valence_band_top_eV": {"300 K": [-0.14, -0.08, -0.01, 0.09], "600 K": [-0.32, -0.2, -0.08, 0.07], "900 K": [-0.53, -0.35, -0.17, 0.03]}, "conductivity_mass_in_electron_masses": {"300 K": [3.1, 3.1, 3.1, 4.0], "600 K": [4.1, 4.1, 4.2, 5.6], "900 K": [5.7, 5.8, 5.9, 7.4]}, "seebeck_mass_in_electron_masses": {"300 K": [3.2, 3.1, 3.0, 1.8], "600 K": [2.3, 2.3, 2.3, 1.7], "900 K": [2.1, 2.1, 2.0, 1.8]}, "highest_power_factor_over_relaxation_time_1e10_W_per_m_K2_s": {"300 K": 6.2, "600 K": 7.5, "900 K": 8.2}, "doping_at_that_power_factor_per_cm3": {"300 K": 2e+20, "600 K": 3e+20, "900 K": 5e+20}, "seebeck_coefficient_at_that_power_factor_microvolt_per_K": {"300 K": 177, "600 K": 191, "900 K": 194}, "gap_of_these_bands_eV": 2.24}, "structure": {"cell": {"a": 7.261, "b": 8.329, "c": 8.699, "alpha": 94.36, "beta": 112.37, "gamma": 103.57}, "sites": [["N", "2i", 0.0283, 0.5676, 0.4642], ["N", "2i", 0.1414, 0.0174, 0.2908], ["H", "2i", 0.0303, 0.2281, 0.7478], ["H", "2i", 0.1108, 0.5426, 0.2618], ["H", "2i", 0.137, 0.7117, 0.7034], ["H", "2i", 0.1673, 0.7162, 0.0553], ["H", "2i", 0.1777, 0.4513, 0.1347], ["H", "2i", 0.321, 0.8309, 0.9928], ["H", "2i", 0.3247, 0.2623, 0.3501], ["H", "2i", 0.304, 0.5542, 0.9094], ["H", "2i", 0.392, -0.0019, 0.7659], ["H", "2i", 0.4435, 0.4724, 0.8097], ["H", "2i", 0.4992, 0.2601, 0.6589], ["Cd", "1a", 0, 0, 0], ["C", "2i", 0.0878, 0.8769, 0.3463], ["C", "2i", 0.1121, 0.7074, 0.5708], ["C", "2i", 0.1751, 0.8633, 0.5163], ["C", "2i", 0.2858, 0.1515, 0.4025], ["C", "2i", 0.3225, 0.0042, 0.6326], ["C", "2i", 0.3797, 0.15, 0.574], ["C", "2i", 0.3958, 0.2807, 0.0433], ["C", "2i", 0.4575, 0.545, 0.926], ["O", "2i", 0.177, 0.8012, 0.9845], ["O", "2i", 0.1887, 0.5617, 0.1922], ["O", "2i", 0.2184, 0.2732, 0.0431], ["O", "2i", 0.4488, 0.1528, 0.017]], "relaxed_in": "r²SCAN+rVV10", "starting_structure": "a measured one from the Crystallography Open Database"}, "ground_state": {"method": "r²SCAN+rVV10", "program": "dft", "energy_above_hull_meV_per_atom": 173, "magnetic_order": "none"}, "notes_on_the_results": {"notes": ["The bands have a gap of 2.24 eV, against a gap of 2.25 eV without spin–orbit coupling.", "Within 0.3 eV of their top, the valence bands have maxima at Γ (one valley), at the zone-boundary point k = (0, 0.5, −0.5) (one valley, 0.25 eV lower) and at the zone-boundary point k = (0.5, −0.5, 0) (one valley, 0.26 eV lower). Here k is in the reciprocal axes of the conventional cell. Valleys with a barrier of under 15 meV between them count as one.", "The values without an axis are for grains of all orientations side by side. In so low a symmetry the axes are the conductivity's principal ones, which are found anew at each doping and temperature. It can conduct under 5% as well along the third as it does at best, so the coefficient there is of little use.", "The remaining notes are on the crystal's structure and ground state.", "Its volume ends 5% smaller than in the measured structure from which it began. The calculation leaves out thermal and zero-point expansion."]}, "run_times": {"this_property": ["r²SCAN single point, 2 runs (51 atoms): 9 s (24 k-points) and 23 s (96 k-points) on 16 vCPUs (AMD EPYC).", "r²SCAN single point with band energies, 2 runs (51 atoms, 24 k-points): 13 s (bands at 29 k-points) and 27 s (bands at 116 k-points) on 16 vCPUs (AMD EPYC).", "r²SCAN+SOC single point with band energies, 4 runs (51 atoms, 24 k-points): from 15 s (bands at 20 k-points) to 2.0 min (bands at 121 k-points) on 16 vCPUs, summing to 5.0 min.", "BoltzTraP2, band interpolation and Boltzmann transport (51 atoms, 10 bands, 272 irreducible k-points): 4 s on 4 vCPUs (AMD EPYC).", "BoltzTraP2, band interpolation and search for valleys (51 atoms, 10 bands, 272 irreducible k-points): 2 s on 4 vCPUs (AMD EPYC).", "Together these used 99 vCPU-minutes."]}}